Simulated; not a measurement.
{"formula": "Rb2NaNpS4", "space_group": "P2/m", "property": "refractive index and optical absorption", "method": {"name": "r²SCAN+rVV10 by independent particles, moved to HSE06's gap, without excitons, local fields, phonons or spin–orbit coupling", "program": "dft", "known_error": "We have no test on magnets, and in our tests on 54 other crystals with direct gaps over 1.2 eV, it missed the refractive index measured below the gap by 3% on average."}, "notes": ["In a magnet one shift for all transitions is crude, and those within an ion's own shell, which colour many such crystals, are missing. With Np, spin–orbit coupling could lower the edge by anything from almost nothing to about 1.2 eV, and no value from this spectrum is corrected for that. If p, d or f levels of Np form a band edge, spin–orbit coupling mixes them, which can brighten a weak or forbidden transition, though not one that parity forbids, and can shrink the spread between polarisations. r²SCAN+rVV10 misplaces the f levels of Np, so the transitions from or to them are unreliable.", "Spin–orbit coupling, which is left out, splits a partly filled f shell, and may change the gap and this spectrum markedly.", "The onsets share the error of HSE06's gap. We have no test on such magnets, and in our tests on four magnetic dioxides of actinides HSE06 missed the measured gap by 0.3 eV on average.", "The remaining notes are on the crystal's structure and ground state.", "A partly filled 5f shell has several states in r²SCAN, and a calculation can end in one that is up to 0.1 eV per atom above the lowest, with another gap and another ranking of the magnetic orders.", "The ground state's moments on neptunium are the spins alone, without the orbital moments that spin–orbit coupling brings. The real moments on neptunium, and their order, may be quite different, or they may vanish.", "r²SCAN puts the filled 5f levels of neptunium too high and the empty ones too low, so the real gap may be much wider than r²SCAN's.", "With spin–orbit coupling a gap in r²SCAN+rVV10 is usually too narrow, so it needn't be nearer the real one than the gap without.", "r²SCAN+rVV10 can choose the wrong magnetic order, or give one to a crystal that really has none."], "values": {"refractive_index_at_long_wavelengths": 2.29, "electronic_permittivity": 5.27, "refractive_index_at_589_nm": 3.33, "refractive_index_at_589_nm_by_polarisation": {"at 51° from c": 2.28, "at 33° from a": 2.89, "along b": 4.83}, "birefringence_at_long_wavelengths": 0.348, "birefringence_at_589_nm": 2.555, "abbe_number": null, "onset_of_direct_absorption_at_1_per_μm_eV": 1.88, "onset_above_band_gap_eV": 0.28, "onset_of_direct_absorption_at_10_per_μm_eV": 2.09, "direct_absorption_at_589_nm_per_μm": 17, "efficiency_of_an_ideal_solar_cell_0.5_μm_thick_by_direct_absorption_percent": 20.9}, "structure": {"cell": {"a": 7.012, "b": 4.122, "c": 7.874, "beta": 107.24}, "sites": [["Rb", "1a", 0, 0, 0], ["Rb", "1e", 0.5, 0.5, 0], ["Na", "1f", 0, 0.5, 0.5], ["Np", "1g", 0.5, 0, 0.5], ["S", "2m", 0.2689, 0, 0.6905], ["S", "2n", 0.2876, 0.5, 0.3078]], "relaxed_in": "r²SCAN+rVV10", "starting_structure": "a calculated one from the Alexandria database"}, "ground_state": {"method": "r²SCAN+rVV10", "program": "dft", "energy_above_hull_meV_per_atom": 62, "magnetic_order": "antiferromagnetic"}, "notes_on_the_results": {"notes": ["Every transition is moved up by 0.83 eV, which makes the least direct gap 1.69 eV, as in HSE06. The band gap in HSE06 is 1.60 eV, and without phonons nothing is absorbed between the two.", "The transition across r²SCAN+rVV10's least direct gap is forbidden or nearly so: its Kane energy 2|p|²/m is under 0.01 eV. The first transition at that point whose mean Kane energy is 1 eV or more lies 2.87 eV higher.", "Some polarisation reaches 1 per μm at 1.85 eV, and at 2.18 eV all of them do, a spread of 0.32 eV. The first polarisation lies along b and the last at 35° from a, 90° apart. In between, the strongest absorption falls back to 1.5 per μm, at 1.99 eV.", "Up to 9 eV, the mean ε₂, smoothed by 0.1 eV, has peaks of 3.9 at 2.2 eV, 4.6 at 4.2 eV and 4.0 at 6.0 eV.", "Light of 589 nm lies above the direct gap, so the index there is the real part of a complex one, which we haven't tested and which can change fast with the wavelength. The mean index doesn't rise from 656 nm to 486, where it is 2.70 and 2.20, so it has no Abbe number.", "The mean indices, the absorption, its onsets and the efficiency are from n and k averaged over the three principal polarisations, whose permittivities are the eigenvalues of the complex tensor. The electronic permittivity is the mean of those eigenvalues in the static limit, and so needn't be the mean index squared. At 589 nm the three polarisations have indices of 2.29, 2.88 and 4.83, and coefficients 4πk/λ of 1.1, 5.0 and 46 per μm. The onsets that are given for single polarisations are for linear ones, which needn't be these. Where the polarisations differ much, a real film or powder can be far from their mean, depending on its grains' size and orientation.", "Sunlight (AM1.5G) offers 25.5 mA/cm² above the band gap of 1.60 eV, of which a film 500 nm thick on a mirror, with no reflection at its front, absorbs 17.6 by direct transitions. With only the radiative loss of a perfect absorber with that gap, a film's efficiency would be 20.9%."]}, "run_times": {"this_property": ["HSE06 single point with band energies, 2 runs (16 atoms, 18 k-points, bands at 8 k-points, spin-polarised): 11 to 90 min each on 16 vCPUs (Intel Xeon).", "PBEsol+U single point, 3 runs (16 atoms, 6 k-points, spin-polarised): 16 to 94 s each on 4 vCPUs (Intel Xeon), summing to 2.4 min.", "PBEsol+U search for the lowest filling of the orbitals (16 atoms, 6 k-points, spin-polarised, light settings): 5.3 min on 4 vCPUs (Intel Xeon).", "r²SCAN+rVV10 single point with independent-particle optics, 2 runs (16 atoms, 100 k-points, spin-polarised): 1.9 min (1 k-point for the optics, 49 empty bands) and 26 min (102 empty bands, k·p interpolation between the k-points) on 16 vCPUs (Intel Xeon).", "Together these used 35 vCPU-hours."]}}